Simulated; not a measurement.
{"formula": "NaBa2IO6", "space_group": "Fm-3m", "property": "band gap under pressure", "method": {"name": "r²SCAN, from cells of slightly less and more volume with the shape and atoms relaxed, at 0 K", "program": "dft", "known_error": "In our tests of r²SCAN on nine mostly stiff crystals without moments, the gap's dE/d ln V was on average 1.0 eV from the measured one and its dE/dP 7 meV per GPa, though a soft crystal's error per GPa can be many times that."}, "notes": ["The slopes leave out spin–orbit coupling, which can change them.", "The remaining notes are on the crystal's structure and ground state.", "The gap in r²SCAN is typically 20 to 30% too narrow, by our tests."], "structure": {"cell": {"a": 8.344}, "sites": [["Na", "4a", 0, 0, 0], ["Ba", "8c", 0.25, 0.25, 0.25], ["I", "4b", 0.5, 0.5, 0.5], ["O", "24e", 0.2744, 0, 0]], "relaxed_in": "r²SCAN", "starting_structure": "a calculated one from the Materials Project"}, "values": {"gap_slope_with_pressure_meV_per_GPa": 52.1, "gap_slope_with_log_volume_eV": -4.57, "least_direct_gap_slope_with_log_volume_eV": -4.57, "hydrostatic_bulk_modulus_GPa": 87.7}, "ground_state": {"method": "r²SCAN", "program": "dft", "energy_above_hull_meV_per_atom": 0, "band_gap_eV": 3.26, "band_gap_with_spin_orbit_eV": 3.26, "magnetic_order": "none"}, "notes_on_the_results": {"notes": ["With 2% less and more volume (steps of 0.02 in ln V), and the shape and atoms relaxed, the pressure changes by +1.84 and −1.66 GPa, which is a bulk modulus of 87.7 GPa.", "The r²SCAN gap changes by +94 meV when squeezed and by −89 meV when stretched, so dE/d ln V is −4.57 eV and dE/dP is 52.1 meV per GPa.", "The gap stays direct, so the least direct gap has nearly the same slope."]}, "run_times": {"this_property": ["r²SCAN relaxation in a fixed cell, 3 runs (10 atoms, 7×7×7 k-mesh): from 13 s (2 steps) to 16 s (3 steps) on 4 vCPUs (AMD EPYC), summing to 44 s.", "r²SCAN single point with band energies, 3 runs (10 atoms, 4×4×4 k-mesh, bands at 22 k-points): 7 to 8 s each on 4 vCPUs (AMD EPYC), summing to 23 s.", "Together these used 4.5 vCPU-minutes."]}}